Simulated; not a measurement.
{"material": "amorphous Sn₅₄Ga₂₁Al₁₃In₁₂ oxide", "family": "amorphous oxide semiconductors", "design": {"base": "Sn", "second": "In", "second_percent": 12, "third": "Ga", "third_percent": 21, "fourth": "Al", "fourth_percent": 13}, "nominal_atomic_percent": {"Al": 4.69, "Ga": 7.58, "In": 4.33, "O": 63.9, "Sn": 19.49}, "method": "The learned potential PET-MAD-S 1.6 cooled 6 melts of about 97 atoms (starting temperature 3300 to 3600 K) at 72 to 78 K/ps, with its pressure corrected to DFT's, to 45% of their starting temperature, and then to 300 K in a few ps. r²SCAN+rVV10 then relaxed each glass's atoms and volume at 0 K. Springs kept the hot anions from pairing. So fast a quench leaves more disorder than a real glass has, and the composition may really crystallise or unmix. VASP then calculated the cells in r²SCAN+rVV10 at one k-point, without spin. A cell counts as relaxed if no force is over 0.15 eV/Å. A learned potential proposes how the ions follow a strain or a field, and directions in which it slides are pinned. That can leave one cell's modulus a fifth too high. The moduli are Voigt's averages, an upper bound. Neighbours are counted within 1.32 times the cation's usual distance to its three nearest anions, and their means are over the cations. The mean bond length averages each kind of bond's median. The formation energy is from the elements' crystals and molecules, whose runs had their own cutoff and k-meshes, with no correction. The electrons' responses are plain r²SCAN's. ε∞ is from our DFT code, by perturbation theory on a 3×3×3 mesh, with the cells as VASP had relaxed them. The ions' part of κ is VASP's, with Born charges from a finite field at one k-point. The spectrum is VASP's, of independent electrons on a 3×3×3 mesh, with the empty bands raised by HSE06's shift. Tauc's line is fitted where α is 30,000 to 200,000 per cm, and no gap is given where it ends well below the cells' lowest transitions. The index is at 633 nm, from our DFT code's ε∞, with that spectrum's dispersion.", "check_against_measurements": {"summary": "Against measurements on dense films and bulk glasses of oxides and oxynitrides, this method's mean error, and its root-mean-square error in a change, were: density 1% low and 5% (45 cases); Young's modulus 18% low and 21% (29 cases); index 1% high and 3% (34 cases); dielectric constant κ 3% low and 37% (76 cases); Tauc gap 13% low and 23% (31 cases, and 1 with no value). Over amorphous materials of all sorts, they were 1% high and 2% for 50 bond lengths, and 1% high and 13% for 53 coordination numbers. No formation energy or thermal conductivity was compared. Those cases had ε∞ from VASP's finite field at one k-point, so the index and κ with our DFT code's ε∞ haven't been compared with measurements.", "properties": {"density": {"bar": "met", "least_change_taken_as_resolved": "12%"}, "Young's modulus": {"bar": "missed, with an error in a change of 21% (23% among films), against a bar of 11% and 64% for predicting no change", "least_change_taken_as_resolved": "26%"}, "refractive index": {"bar": "missed, with an error in a change of 4.1% among films, against a bar of 3.5% and 19% for predicting no change", "least_change_taken_as_resolved": "7%"}, "dielectric constant κ": {"bar": "missed, with an error in a change of 37% (45% among films), against a bar of 15% and 90% for predicting no change", "least_change_taken_as_resolved": "57%"}, "mean bond length": {"bar": "missed, with an error in a change of 2.7% among films, against a bar of 2% and 22% for predicting no change", "least_change_taken_as_resolved": "4%"}, "mean coordination number": {"bar": "missed, with an error in a change of 13% (15% among films), against a bar of 10% and 69% for predicting no change", "least_change_taken_as_resolved": "17%"}}}, "density_g_per_cm3": {"mean": 6.028, "standard_error": 0.058, "cells": 6}, "youngs_modulus_gpa": {"mean": 121.189, "standard_error": 4.184, "cells": 6}, "refractive_index": {"mean": 2.052, "standard_error": 0.011, "cells": 4}, "static_dielectric_constant": {"mean": 15.425, "standard_error": 0.718, "cells": 4}, "mean_coordination": {"mean": 5.438, "standard_error": 0.027, "cells": 6}, "mean_bond_length_angstrom": {"mean": 2.019, "standard_error": 0.004, "cells": 6}, "formation_energy_ev_per_atom": {"mean": -1.962, "standard_error": 0.006, "cells": 6}, "reuss_lower_bound_on_youngs_modulus_gpa": 110.584, "neighbours": {"Al": {"O": {"number": 4.704, "median_distance_angstrom": 1.815}}, "Ga": {"O": {"number": 4.818, "median_distance_angstrom": 1.918}}, "In": {"O": {"number": 5.84, "median_distance_angstrom": 2.168}}, "O": {"Al": {"number": 0.341, "median_distance_angstrom": 1.815}, "Ga": {"number": 0.57, "median_distance_angstrom": 1.918}, "In": {"number": 0.392, "median_distance_angstrom": 2.168}, "Sn": {"number": 1.766, "median_distance_angstrom": 2.058}}, "Sn": {"O": {"number": 5.763, "median_distance_angstrom": 2.058}}}, "notes_on_the_results": {"remarks": ["HSE06's highest filled and lowest empty levels at Γ, which may be a defect's, lie 2.83, 2.52, 2.72, 2.47 eV apart in the cells. It puts the six levels on each side of the gap 1.15 eV further apart, on average, than r²SCAN does.", "No Tauc gap is given, since the fitted line ends below the cells' lowest transitions.", "The cells' own indices are 2.031, 2.041, 2.053, 2.082, and those cells' mean density is 6.094 g/cm³."]}, "run_times": ["r²SCAN response to a field in our DFT code, 4 runs (97 atoms): 24 to 33 s each on one H100."]}